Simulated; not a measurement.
{"formula": "TlAlI4", "space_group": "P2_1/c", "property": "effective masses", "method": {"name": "r²SCAN+rVV10 without spin–orbit coupling or phonons, as the bare bands' conductivity masses, averaged over each edge's carriers at 300 K", "program": "The DFT code and BoltzTraP2 26.3.1"}, "notes": ["A carrier's mass is the harmonic mean over directions.", "The distance to the next band is the least at one k-point, among the states within 0.1 eV of the edge.", "Spin–orbit coupling on its heavy atoms can change the masses markedly.", "Coordinates of k are in the reciprocal axes of the conventional cell.", "The remaining notes are on the crystal's structure and ground state.", "Without spin–orbit coupling, the gap in r²SCAN+rVV10 of a halide of Tl or Pb is typically about 10% too narrow.", "With spin–orbit coupling a gap in r²SCAN+rVV10 is usually too narrow, so it needn't be nearer the real one than the gap without."], "caution": "Some of these results are doubtful; see the notes after them.", "values": {"electron_mass_mₑ": 1.2, "electron_masses_by_direction_mₑ": {"at 22° from a": 0.68, "along [101]": 1.3, "along b": 3.2}, "electron_density_of_states_mass_mₑ": 2.0, "effective_density_of_conduction_states_at_300_K_per_cm3": 7.2e+19, "conduction_bottom_at": "near k = (0.3, 0, −0.04)", "distance_to_the_next_conduction_band_eV": 0.0, "hole_mass_mₑ": 3.1, "hole_masses_by_direction_mₑ": {"at 27° from [101]": 2.2, "along b": 3.6, "at 10° from [10−1]": 4.0}, "hole_density_of_states_mass_mₑ": 4.0, "effective_density_of_valence_states_at_300_K_per_cm3": 2e+20, "valence_top_at": "Γ", "distance_to_the_next_valence_band_eV": 0.0}, "structure": {"cell": {"a": 8.001, "b": 7.812, "c": 15.948, "beta": 96.38}, "sites": [["Tl", "4e", 0.2432, 0.008, 0.1399], ["Al", "4e", 0.2554, 0.1414, 0.8607], ["I", "4e", 0.0783, 0.2336, 0.4695], ["I", "4e", 0.0723, 0.1065, 0.7201], ["I", "4e", 0.3604, 0.6528, 0.4117], ["I", "4e", 0.4913, 0.1478, 0.3392]], "relaxed_in": "r²SCAN+rVV10", "starting_structure": "a calculated one from the Materials Project"}, "ground_state": {"method": "r²SCAN+rVV10", "program": "dft", "energy_above_hull_meV_per_atom": 0, "magnetic_order": "none"}, "notes_on_the_results": {"notes": ["HSE06 puts the valence top near k = (0, 0.25, 0), so the holes' masses may differ from these.", "The remaining notes are on the crystal's structure and ground state.", "The ground state's band edges weren't searched for again with spin–orbit coupling, so its gap with that may be too wide."], "on_the_method": {"known_error": "We have no test on bands as narrow as its holes', whose masses depend strongly on the functional, and whose real carriers often hop as small polarons."}}, "run_times": {"this_property": ["r²SCAN+rVV10 single point with band energies, 7 runs (24 atoms, 12 k-points): from 10 s (bands at 1 k-point) to 2.6 min (bands at 320 k-points) on 16 vCPUs (AMD EPYC), summing to 9.6 min.", "BoltzTraP2, band interpolation and Boltzmann transport (24 atoms, 16 bands, 674 irreducible k-points): 11 s on 4 vCPUs (AMD EPYC).", "Together these used 2.6 vCPU-hours."]}}